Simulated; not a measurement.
{"title": "Ti dissolved in Ni₃Si", "series": ["Guests in Ni₃Si, between the sites", "Guests in Ni₃Si, on the Ni site", "Guests in Ni₃Si, on the Si site", "Ti in silicides, between the sites", "Ti in silicides, on a metal's site", "Ti in silicides, on a non-metal's site"], "method": "Plane-wave PAW DFT in our DFT code, in a neutral periodic cell of the ideal crystal, of fixed size, at 0 K, with no zero-point energy or spin–orbit coupling. The learned potential PET-MAD-S 1.6 proposed starting structures, and gives none of the values. r²SCAN relaxed them with quicker settings: a 2×2×2 k-mesh, a smearing of 0.2 eV, coarser grids, larger cores for a host's late metals, and plane waves that fade out around 390 eV. r²SCAN's energies are single points at those structures, on a 7×7×7 mesh (interpolated from a coarser one) with that cutoff at 510 eV and a search for lower electronic and magnetic states, and are extrapolated from a smearing of 0.1 eV to none. PBEsol, RPBE and optB86b-vdW gave single points on the coarse mesh, with spin only where r²SCAN has moments and with those structures stretched to each one's own lattice, and take r²SCAN's correction for the mesh.", "definitions": "A solution energy is that of putting one guest atom in the crystal, and is positive where that costs energy. The guest comes from hexagonal close-packed Ti. A removed host atom goes to a reservoir at either of two limits. Each is where the host meets that pure element (face-centred cubic Ni; diamond-cubic Si) or, if that comes first, where the other element's vacancies cost nothing. Each method has its own limits, which are named as in r²SCAN. These are outer bounds, which ignore antisites, the host's other compounds and any that the guest would form. A relaxation volume is by how much the defect would swell a free crystal, from the cell's pressure. The strain energy is roughly what that swelling would take off the solution energy, and hasn't been taken off. A route's highest saddle includes the making of any vacancy, and so is its activation energy in equilibrium, along its easiest direction. Routes and sites that aren't listed aren't compared, and may be lower.", "known_errors": "These solution energies haven't been checked against measurements. Interstitials' barriers in compounds haven't been checked against measurements. In compounds, activation energies were on average 51% off the measured ones, and 9 of 10 were too high. That misses our mark for the values. In tests, a final mesh 1.6 times as dense moved 9 solution energies by 0.03 eV on average (0.9% of their size, and 0.06 eV at most). Cells of twice the size moved 15 solution energies by 0.05 eV on average (1.4% of their size, and 0.19 eV at most). VASP in our DFT code's place moved 9 solution energies by 0.01 eV on average (0.3% of their size, and 0.03 eV at most).", "doubts": ["Some of these results are doubtful; see the notes after them."], "host": {"name": "Ni₃Si", "structure": "Cu₃Au type", "space_group": "Pm-3m (221)", "r²SCAN lattice constants, Å": [3.464, 3.464, 3.464], "r²SCAN bulk modulus, GPa": 240, "supercell": "108 sites, at least 10.39 Å from their images", "formation energy, eV per atom": {"r²SCAN": -0.43, "PBEsol": -0.53, "RPBE": -0.43, "optB86b-vdW": -0.45}, "r²SCAN mean Bader charges, e": {"Ni": -0.16, "Si": 0.47}, "r²SCAN chemical potentials, in eV from the pure elements'": {"Ni-rich": {"Ni": 0.0, "Si": -1.74}, "Si-rich": {"Ni": -0.58, "Si": 0.0}}}, "sites": {"on the Ni site": {"solution energy, eV": {"against pure Ni": {"r²SCAN": -0.1, "PBEsol": -0.02, "RPBE": -0.12, "optB86b-vdW": -0.15}, "Ni-rich": {"r²SCAN": -0.1, "PBEsol": -0.02, "RPBE": -0.12, "optB86b-vdW": -0.15}, "Si-rich": {"r²SCAN": -0.68, "PBEsol": -0.73, "RPBE": -0.69, "optB86b-vdW": -0.75}}, "agreement": "r²SCAN, PBEsol, RPBE and optB86b-vdW put its value against pure Ni from -0.15 to -0.02 eV, a spread of 130% of r²SCAN's value.", "in r²SCAN": {"guest's nearest atoms' distances, Å": {"Ni": [2.45, 2.45, 2.45, 2.46, 2.46, 2.46, 2.46, 2.46], "Si": [2.61, 2.61, 2.61, 2.62]}, "guest's Bader charge, e": 1.41, "guest's Bader volume, Å³": 8.4, "guest's moment, μB": 0.0, "relaxation volume, Å³": 6.6, "those distances in the perfect crystal, Å": {"Si": [2.45, 2.45, 2.45, 2.45], "Ni": [2.45, 2.45, 2.45, 2.45, 2.45, 2.45, 2.45, 2.45]}, "guest's distance from the site, Å": 0.0, "largest move of a host atom, Å": 0.17, "strain energy of the fixed cell, eV": 0.03, "atoms around the guest (x y z from it, Å)": "Ni 0.00 1.76 1.71; Ni 0.00 -1.76 1.71; Ni -1.76 0.00 -1.71; Ni 0.00 1.76 -1.71; Ni 0.00 -1.76 -1.71; Ni -1.76 0.00 1.71; Ni 1.76 0.00 -1.71; Ni 1.76 0.00 1.71; Si -1.85 1.85 0.00; Si 1.85 1.85 0.00; Si 1.85 -1.85 0.00; Si -1.85 -1.85 0.00; Ni 0.00 0.00 3.44; Ni 0.00 0.00 -3.44; Ni -3.46 0.00 0.00; Ni 0.00 3.46 0.00; Ni 0.00 -3.46 0.00; Ni 3.46 0.00 0.00"}}, "on the Si site": {"solution energy, eV": {"against pure Si": {"r²SCAN": 0.14, "PBEsol": 0.3, "RPBE": 0.09, "optB86b-vdW": 0.01}, "Ni-rich": {"r²SCAN": -1.6, "PBEsol": -1.82, "RPBE": -1.61, "optB86b-vdW": -1.8}, "Si-rich": {"r²SCAN": 0.14, "PBEsol": 0.3, "RPBE": 0.09, "optB86b-vdW": 0.01}}, "agreement": "r²SCAN, PBEsol, RPBE and optB86b-vdW put its value against pure Si from 0.01 to 0.30 eV, a spread of 207% of r²SCAN's value.", "in r²SCAN": {"guest's nearest atoms' distances, Å": {"Ni": [2.49, 2.49, 2.49, 2.49, 2.49, 2.49, 2.49, 2.49, 2.49, 2.49, 2.49, 2.49]}, "guest's Bader charge, e": 1.44, "guest's Bader volume, Å³": 8.5, "guest's moment, μB": -0.03, "relaxation volume, Å³": 3.9, "those distances in the perfect crystal, Å": {"Ni": [2.45, 2.45, 2.45, 2.45, 2.45, 2.45, 2.45, 2.45, 2.45, 2.45, 2.45, 2.45]}, "guest's distance from the site, Å": 0.0, "largest move of a host atom, Å": 0.04, "strain energy of the fixed cell, eV": 0.01, "atoms around the guest (x y z from it, Å)": "Ni -1.76 1.76 0.00; Ni -1.76 0.00 -1.76; Ni -1.76 -1.76 0.00; Ni 0.00 -1.76 -1.76; Ni 1.76 1.76 0.00; Ni -1.76 0.00 1.76; Ni 0.00 1.76 -1.76; Ni 0.00 1.76 1.76; Ni 1.76 -1.76 0.00; Ni 1.76 0.00 -1.76; Ni 0.00 -1.76 1.76; Ni 1.76 0.00 1.76; Si -3.43 0.00 0.00; Si 0.00 -3.43 0.00; Si 0.00 0.00 -3.44; Si 0.00 3.44 0.00; Si 0.00 0.00 3.44; Si 3.44 0.00 0.00"}}, "added, as an interstitial": {"solution energy, eV": {"r²SCAN": 3.19, "PBEsol": 3.17, "RPBE": 2.63, "optB86b-vdW": 2.75}, "agreement": "r²SCAN, PBEsol, RPBE and optB86b-vdW put it from 2.63 to 3.19 eV, a spread of 18% of r²SCAN's value.", "in r²SCAN": {"form": "The guest is on a site of Ni, 0.19 Å from its centre. Empty or shared site: Ni (2.3 Å from the guest). An atom of Ni (2.5 Å from the guest) lies off the sites, 2.07 Å from an atom of Ni. An atom of Ni (2.5 Å from the guest) lies off the sites, 2.07 Å from an atom of Ni.", "guest's nearest atoms' distances, Å": {"Ni": [2.48, 2.49, 2.49, 2.5, 2.5, 2.54, 2.56, 2.56, 2.59, 3.22], "Si": [2.64, 2.65, 2.67, 2.67]}, "guest's Bader charge, e": 1.47, "guest's Bader volume, Å³": 8.6, "guest's moment, μB": -0.02, "relaxation volume, Å³": 24.7, "atoms around the guest (x y z from it, Å)": "Ni 1.56 0.00 1.92; Ni 1.59 1.87 0.39; Ni 1.59 -1.87 0.39; Ni 1.55 -1.03 -1.67; Ni 1.55 1.04 -1.67; Ni -1.93 0.00 -1.65; Ni -1.87 1.74 0.10; Ni -1.87 -1.74 0.10; Ni -1.83 0.00 1.83; Si -0.40 1.95 -1.74; Si -0.40 -1.95 -1.74; Si -0.17 1.82 1.94; Si -0.17 -1.82 1.94; Ni 3.22 0.00 0.04; Ni -0.12 0.00 -3.28; Ni -0.17 3.48 0.11; Ni -0.17 -3.48 0.11", "strain energy of the fixed cell, eV": 0.41}}}, "compared": {"Ni-rich": {"lowest of these sites": {"r²SCAN": "Si site", "PBEsol": "Si site", "RPBE": "Si site", "optB86b-vdW": "Si site"}, "each route's highest saddle over the guest on its lowest site, eV": {"as an interstitial": {"r²SCAN": 6.31, "PBEsol": 6.44, "RPBE": 5.59, "optB86b-vdW": 5.89}, "by Ni vacancies": {"r²SCAN": 4.05, "PBEsol": 4.45, "RPBE": 3.69, "optB86b-vdW": 4.06}}, "lowest of these routes": {"r²SCAN": "by Ni vacancies", "PBEsol": "by Ni vacancies", "RPBE": "by Ni vacancies", "optB86b-vdW": "by Ni vacancies"}}, "Si-rich": {"lowest of these sites": {"r²SCAN": "Ni site", "PBEsol": "Ni site", "RPBE": "Ni site", "optB86b-vdW": "Ni site"}, "each route's highest saddle over the guest on its lowest site, eV": {"as an interstitial": {"r²SCAN": 5.38, "PBEsol": 5.36, "RPBE": 4.67, "optB86b-vdW": 4.84}, "by Ni vacancies": {"r²SCAN": 1.96, "PBEsol": 1.95, "RPBE": 1.63, "optB86b-vdW": 1.81}}, "lowest of these routes": {"r²SCAN": "by Ni vacancies", "PBEsol": "by Ni vacancies", "RPBE": "by Ni vacancies", "optB86b-vdW": "by Ni vacancies"}}}, "notes_on_the_results": {"doubts": ["The route by Ni vacancies has doubts, which its own record lists."]}, "run_times": ["r²SCAN relaxation of the perfect supercell, in our DFT code (108 atoms): 38 s on 16 vCPUs (AMD EPYC).", "r²SCAN single points at the full cutoff, on the fine mesh with a search for lower electronic states, and on the coarse mesh, in our DFT code, 9 runs (108 to 109 atoms): 41 to 80 s each on one H100.", "single points in PBEsol, RPBE, optB86b-vdW, in our DFT code, 4 runs (108 to 109 atoms): 12 to 48 s each on one H100.", "relaxations of a reference crystal or molecule in each functional, in our DFT code, 8 runs (1 to 8 atoms): 6 to 20 s each on 8 vCPUs (AMD EPYC).", "a search for single sites' forms with the learned potential PET-MAD-S 1.6, which only proposes structures, 2 runs (108 atoms): 49 to 55 s each on 4 vCPUs (Intel Xeon).", "r²SCAN relaxations of one site, in our DFT code, 2 runs (108 atoms): 84 to 200 s each on 8 vCPUs (AMD EPYC, Intel Xeon).", "a search for forms and paths with the learned potential PET-MAD-S 1.6, which only proposes structures (109 atoms): 2,396 s on 8 vCPUs (AMD EPYC).", "a stretch of the search for the lowest path, which is many r²SCAN relaxations and elastic bands, in our DFT code (109 atoms): 802 s on one H100."]}